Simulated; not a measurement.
{"formula": "MnSb4SeS6", "space_group": "C2/m", "property": "altermagnetism and spin splitting", "method": {"name": "r²SCAN+rVV10", "program": "dft", "known_error": "Its classing of a given order agreed with a second analysis for all 137 antiferromagnets in our tests, so it is as sure as the calculated order and structure."}, "notes": ["These values belong to the calculated collinear order, which may well not be the real one, and another order would have others.", "The values leave out spin–orbit coupling.", "The remaining notes are on the crystal's structure and ground state.", "A non-collinear magnetic order, of which none was calculated, may be lower.", "Without a U, the gap in r²SCAN+rVV10 of a compound with moments on an open d shell can be several times too narrow.", "With spin–orbit coupling a gap in r²SCAN+rVV10 is usually too narrow, so it needn't be nearer the real one than the gap without.", "r²SCAN+rVV10 can choose the wrong magnetic order, or give one to a crystal that really has none."], "values": {"is_altermagnet": false, "largest_spin_moment_within_a_sphere_μB": 4.26}, "structure": {"cell": {"a": 12.874, "b": 3.909, "c": 11.935, "beta": 105.19}, "sites": [["Mn", "2a", 0, 0, 0], ["Sb", "4i", 0.1269, 0, 0.4301], ["Sb", "4i", 0.3271, 0, 0.1532], ["Se", "2d", 0, 0.5, 0.5], ["S", "4i", 0.0327, 0, 0.8068], ["S", "4i", 0.2529, 0, 0.6331], ["S", "4i", 0.3502, 0, 0.9528]], "relaxed_in": "r²SCAN+rVV10", "starting_structure": "a calculated one, made by putting other elements into a structure from the Materials Project or the Crystallography Open Database and relaxing it with the learned potential PET-OMat"}, "ground_state": {"method": "r²SCAN+rVV10", "program": "dft", "energy_above_hull_meV_per_atom": 27, "magnetic_order": "antiferromagnetic"}, "notes_on_the_results": {"notes": ["In the calculated order, spins are parallel out to 3.91 Å, and opposed in all of the Mn–Mn pairs at 6.73 Å and in none at 7.82 Å. The real crystal's pattern can be another.", "It isn't an altermagnet, since a translation takes one spin's atoms to the other's, which makes the two spins' bands the same at every k-point. None of the orders that were searched is one."]}}